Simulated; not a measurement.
{"formula": "La2MnCrO6", "space_group": "P2_1/c", "property": "electric field gradients and quadrupole couplings", "method": {"name": "r²SCAN+U (U = 1.7 eV on Mn and 1 eV on Cr)", "program": "dft", "known_error": "In our tests on 74 crystals, none a known magnet or with a U, 83 quadrupole couplings lay typically 10% from the measured ones, but small ones can be far off, and in four salts with nearly degenerate d orbitals Fe's Mössbauer splittings were mostly 1.6 to 3 times too large."}, "notes": ["The gradients are for atoms at rest. Vzz is the tensor's principal value of largest size. A coupling is the size of eQVzz/h, for the isotope's tabulated quadrupole moment Q (Stone, IAEA, INDC(NDS)-0833, 2021). A site's number counts its element's sites in the structure's order.", "The gradients are those of the magnetic state, whose order, uneven filling of the orbitals or slight distortion can give a site a gradient or an asymmetry that the structure's symmetry forbids. Where it makes a site's atoms differ, the largest is given. An NQR line leaves out the hyperfine field of that order, which would split it.", "The remaining notes are on the crystal's structure and ground state.", "In our tests on oxides, the gap in r²SCAN with a U missed measured ones by 0.5 eV on average, and was about as often too wide as too narrow.", "r²SCAN+U can choose the wrong magnetic order, or give one to a crystal that really has none."], "caution": "The crystal's structure or ground state is in some doubt; see the notes after the results.", "values": {"sites": {"La": {"Vzz_1e21_V_per_m2": -11.5, "asymmetry": 0.66, "isotope": "139La", "quadrupole_coupling_size_MHz": 57.2, "highest_NQR_line_MHz": 11.7}, "Mn": {"Vzz_1e21_V_per_m2": 6.42, "asymmetry": 0.1, "Vzz_axis": "towards a neighbouring O", "isotope": "55Mn", "quadrupole_coupling_size_MHz": 51.2, "highest_NQR_line_MHz": 15.3}, "Cr": {"Vzz_1e21_V_per_m2": 2.36, "asymmetry": 0.45, "isotope": "53Cr", "quadrupole_coupling_size_MHz": 8.55, "highest_NQR_line_MHz": 4.42}, "O1": {"Vzz_1e21_V_per_m2": 6.16, "asymmetry": 0.08, "isotope": "17O", "quadrupole_coupling_size_MHz": 3.81, "highest_NQR_line_MHz": 1.14}, "O2": {"Vzz_1e21_V_per_m2": 4.35, "asymmetry": 0.45, "isotope": "17O", "quadrupole_coupling_size_MHz": 2.69, "highest_NQR_line_MHz": 0.779}, "O3": {"Vzz_1e21_V_per_m2": 4.52, "asymmetry": 0.34, "isotope": "17O", "quadrupole_coupling_size_MHz": 2.8, "highest_NQR_line_MHz": 0.822}}}, "structure": {"cell": {"a": 5.607, "b": 5.631, "c": 9.403, "beta": 125.93}, "sites": [["La", "4e", 0.258, 0.0329, 0.7506], ["Mn", "2a", 0, 0, 0], ["Cr", "2d", 0.5, 0, 0.5], ["O", "4e", 0.172, 0.014, 0.2436], ["O", "4e", 0.2611, 0.7111, 0.0392], ["O", "4e", 0.3271, 0.2201, 0.0384]], "relaxed_in": "r²SCAN+U (U = 1.7 eV on Mn and 1 eV on Cr)", "starting_structure": "a calculated one from the Materials Project"}, "ground_state": {"method": "r²SCAN+U", "program": "dft", "energy_above_hull_meV_per_atom": 26, "magnetic_order": "antiferromagnetic"}, "notes_on_the_results": {"notes": ["Among the atoms of Mn, Vzz lies along 2 different directions.", "By Löwdin's projections, Mn's d orbitals hold 5.04 electrons, and dxy + dx²−y² − (dxz + dyz)/2 − dz² is +0.43, with z along the axis of Vzz. These counts move charge from anions to cations, so they compare only between sites with like neighbours, and to about 0.03 electron. A positive imbalance makes Vzz more positive, but uneven p orbitals, which aren't counted, often outweigh it.", "The remaining notes are on the crystal's structure and ground state.", "Another structure of this formula, one from the Materials Project in space group P-1, lies 6 meV per atom below the crystal.", "The electrons with a U may settle in several states, and this is the lowest that a search found in this cell."]}, "run_times": {"this_property": ["r²SCAN+U single point with electric field gradients (20 atoms, 160 k-points, spin-polarised): 48 s on 16 vCPUs (AMD EPYC).", "r²SCAN+U single point (20 atoms, 160 k-points, spin-polarised): 68 s on 16 vCPUs (AMD EPYC).", "Together these used 31 vCPU-minutes."]}}